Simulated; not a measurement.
{"formula": "TbDyCu2O2Se2", "space_group": "P4mm", "property": "relaxed structure and formation energy", "method": {"name": "r²SCAN", "program": "our DFT code", "known_error": "On compounds of trivalent lanthanides with 4f in the core in our tests, it missed measured volumes by 1.5% and five formation enthalpies by 0.1 eV per atom on average. Its competing phases and elements may have used any of our builds. Put on one zero, their energies agreed within 0.13 meV per atom in nine of ten, but about one magnetic run in fifty ended in another state."}, "notes": ["A learned potential took the relaxation's first steps, and DFT finished it. No distortion of lower symmetry was looked for, except any that an order of spins or orbitals brings, so the crystal may be unstable against one.", "The hull is built from a list of measured and predicted phases of these elements, in the same method. Most of those were relaxed by a learned potential and then loosely by DFT, which in a few left the potential's cell as it was.", "A label such as Se1 counts that element's sites, in the structure's order.", "Our list of phases has no other structure of this formula, so none was compared.", "Tb and Dy are calculated as trivalent, with their 4f electrons held in the core, so those moments and levels are left out. Their PAW files are pslibrary's, regenerated with an added f projector that was set by agreement with VASP.", "Holding 4f in the core leaves false steps in formation energy from one lanthanide to the next. In our tests against measurement, and relative to La₂O₃, the sesquioxides in plain r²SCAN are bound too weakly by 0.4 eV for each Pr, 0.25 for Nd and 0.1 for Sm, and too strongly by up to 0.1 for Tb to Er and 0.2 for Tm. Gd's and Lu's, with 4f in the valence, are 0.15 and 0.2 too weak on that scale. The steps are smaller in alloys. The energy above the hull mostly cancels these steps. A frozen 4f shell overstates the lanthanides' contraction. In our r²SCAN tests against measured cells, insulators' volumes were typically 2% too large with Pr or Nd and 1 to 2% too small with Dy to Tm, against 0.5% too large with Y, La or Lu. Tb's filled 4f level can really lie above the anions' bands, and narrow the gap greatly. Tb₂O₃'s measured optical gap is 3.8 eV (quoted by Gillen et al., arXiv:1208.0503), while in our test HSE06 gave 5.1 with Tb's 4f shell frozen.", "r²SCAN puts Cu's and Ag's filled d levels too high, so such a compound's gap is typically 0.6 to 1.1 eV too narrow, and can close."], "structure": {"cell": {"a": 3.87, "c": 8.729}, "sites": [["Tb", "1a", 0, 0, 0], ["Dy", "1b", 0.5, 0.5, 0.2581], ["Cu", "2c", 0.5, 0, 0.6292], ["O", "2c", 0.5, 0, 0.1307], ["Se", "1a", 0, 0, 0.4479], ["Se", "1b", 0.5, 0.5, 0.8112]], "relaxed_in": "r²SCAN", "before_relaxation": {"source": "a calculated one from the Open Quantum Materials Database", "space_group": "P4mm", "cell": {"a": 3.87, "c": 8.729}, "sites": [["Tb", "1a", 0, 0, 0], ["Dy", "1b", 0.5, 0.5, 0.2607], ["Cu", "2c", 0.5, 0, 0.6307], ["O", "2c", 0.5, 0, 0.1318], ["Se", "1a", 0, 0, 0.4482], ["Se", "1b", 0.5, 0.5, 0.8135]]}}, "values": {"formation_energy_eV_per_atom": -2.21, "energy_above_hull_meV_per_atom": 8, "band_gap_eV": 1.74, "gap_is_direct": true, "least_direct_gap_eV": 1.74, "density_g_per_cm3": 8.11, "volume_Å3_per_atom": 16.34, "magnetic_order_without_4f_moments": "none", "dimensions_of_bonding": 3, "is_polar": true, "nearest_neighbours_Å": {"Dy–O": 2.23, "Tb–O": 2.25, "Cu–Se": 2.5}, "neighbours": {"Tb": "4 O at 2.25 Å and 4 Se at 3.19 Å [1 more Se at 3.91 Å]", "Dy": "4 O at 2.23 Å and 4 Se at 3.20 Å [1 more Se at 3.90 Å]", "Cu": "4 Se at 2.50 Å and 4 Cu at 2.74 Å [CuSe₄ tetrahedron, angles 101 to 114°]", "O": "2 Dy at 2.23 Å and 2 Tb at 2.25 Å", "Se1": "4 Cu at 2.50 Å and 4 Dy at 3.20 Å", "Se2": "4 Cu at 2.50 Å and 4 Tb at 3.19 Å"}, "shortest_distances_of_other_pairs_Å": {"Tb–Dy": 3.54, "Tb–Cu": 3.77, "Dy–Cu": 3.77, "Tb–Tb": 3.87, "Dy–Dy": 3.87}, "lowest_mixture_of_other_formulas": [{"formula": "Cu3Se2", "space_group": "P-42_1m", "share_of_atoms": 0.312, "formation_energy_eV_per_atom": -0.191, "structure_is_from": "the Materials Project"}, {"formula": "Dy2O2Se", "space_group": "P-3m1", "share_of_atoms": 0.312, "formation_energy_eV_per_atom": -3.463, "structure_is_from": "the Materials Project"}, {"formula": "Tb2O2Se", "space_group": "P-3m1", "share_of_atoms": 0.312, "formation_energy_eV_per_atom": -3.445, "structure_is_from": "the Materials Project"}, {"formula": "Cu", "share_of_atoms": 0.062}], "energy_above_that_mixture_meV_per_atom": 8}, "notes_on_the_results": {"notes": ["Through its 4 O and 4 Se, Tb shares faces with 4 Tb, edges with 4 Dy and 4 Cu, and corners with 4 Tb and 8 Cu. Through its 4 O and 4 Se, Dy shares faces with 4 Dy, edges with 4 Tb and 4 Cu, and corners with 4 Dy and 8 Cu. Through its 4 Se, Cu shares edges with 2 Tb, 2 Dy and 4 Cu, and corners with 4 Tb, 4 Dy and 4 Cu (Cu–Se–Cu 101°).", "The formation energy is relative to hcp Tb (taken without spin, though weak 5d moments would lower that metal by about 20 meV per atom in r²SCAN with 4f frozen), hcp Dy (taken without spin, though weak 5d moments would lower that metal by about 20 meV per atom in r²SCAN with 4f frozen), fcc Cu, O₂ molecules and trigonal Se.", "No moments survive from a start with parallel spins.", "The band gap is direct, at Γ."]}, "run_times": {"relaxation_and_ground_state": ["The learned potential PET-OMat, first guess at the structure, which DFT may not use (8 atoms): 12 s on 4 vCPUs (Intel Xeon).", "Our DFT code, r²SCAN single point, 2 runs (8 atoms): 21 s (294 k-points) and 24 s (72 k-points, spin-polarised) on 4 vCPUs (Intel Xeon).", "Our DFT code, r²SCAN relaxation (8 atoms, 72 k-points, 6 steps): 21 s on 4 vCPUs (Intel Xeon).", "Our DFT code, r²SCAN single point with band energies, 2 runs (8 atoms, 72 k-points): 13 s (bands at 3 k-points) and 26 s (bands at 63 k-points) on 4 vCPUs (Intel Xeon).", "Together these used 7.8 vCPU-minutes."]}}